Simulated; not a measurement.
{"formula": "CsBr2", "space_group": "I4/mmm", "property": "relaxed structure and formation energy", "method": {"name": "r²SCAN+rVV10", "program": "dft"}, "notes": ["The hull is built from a list of measured and predicted phases of these elements, in the same method. Most of those were relaxed by a learned potential and then loosely by DFT, which in a few left the potential's cell as it was.", "A label such as Br1 counts that element's sites, in the structure's order.", "The formation energy is relative to bcc Cs and solid Br₂.", "The gap of a halide in r²SCAN+rVV10 is typically 25 to 35% too narrow, by our tests."], "values": {"formation_energy_eV_per_atom": -1.391, "energy_above_hull_meV_per_atom": 30, "cohesive_energy_eV_per_atom": 2.64, "band_gap_eV": 2.11, "gap_is_direct": false, "least_direct_gap_eV": 2.12, "density_g_per_cm3": 3.82, "volume_Å3_per_atom": 42.43, "magnetic_order": "none", "dimensions_of_bonding": 3, "is_polar": false, "nearest_neighbours_Å": {"Br–Br": 2.5, "Cs–Br": 3.57}, "neighbours": {"Cs": "9 Br (4 at 3.57, 1 at 3.60 and 4 at 3.90 Å)", "Br1": "1 Br at 2.92 Å and 5 Cs (4 at 3.57 and 1 at 3.60 Å)", "Br2": "2 Br at 2.50 and 2.92 Å (180° apart) and 4 Cs at 3.90 Å"}, "lowest_mixture_of_other_formulas": [{"formula": "CsBr3", "space_group": "Pnma", "share_of_atoms": 0.667, "formation_energy_eV_per_atom": -1.102, "structure_is_from": "the Materials Project"}, {"formula": "CsBr", "space_group": "Pm-3m", "share_of_atoms": 0.333, "formation_energy_eV_per_atom": -2.06, "structure_is_from": "the Materials Project"}], "energy_above_that_mixture_meV_per_atom": 30}, "structure": {"cell": {"a": 4.834, "c": 21.786}, "sites": [["Cs", "4e", 0, 0, 0.1435], ["Br", "4e", 0, 0, 0.3086], ["Br", "4e", 0, 0, 0.4425]], "relaxed_in": "r²SCAN+rVV10", "before_relaxation": {"source": "a calculated one from the Alexandria database", "space_group": "P-1", "cell": {"a": 5.087, "b": 5.114, "c": 11.466, "alpha": 95.03, "beta": 102.72, "gamma": 90.08}, "sites": [["Cs", "2i", 0.1419, 0.2318, 0.2995], ["Br", "2i", 0.3254, 0.2491, 0.6323], ["Br", "2i", 0.4502, 0.4163, 0.8913]]}}, "notes_on_the_results": {"notes": ["DFT reaches this structure both by itself and after a learned potential has taken the relaxation's first steps. No distortion of lower symmetry was looked for, except any that an order of spins or orbitals brings, so the crystal may be unstable against one.", "The crystal's relaxation began in space group P-1 with 6 atoms in the primitive cell, and ended within 0.03 Å of the higher symmetry of space group I4/mmm.", "Another structure of this formula, one from Alexandria in space group C2/m, is level with the crystal, and has nearly the same volume.", "No moments survive from a start with parallel spins.", "The band gap is indirect, from a point near k = (0.12, 0.07, 0.99) to the zone-boundary point k = (0, 0, 1). At their nearest, the two edges' k-points lie 0.19 Å⁻¹ apart. The least direct gap lies at the zone-boundary point k = (0, 0, 1). Here k is in the reciprocal axes of the conventional cell."], "on_the_method": {"known_error": "On compounds with a large volume per atom in our tests, it missed measured formation enthalpies by 0.06 eV per atom and volumes by 1.7% on average. Its competing phases and elements may have used any of our builds. Put on one zero, their energies agreed within 0.13 meV per atom in nine of ten, but about one magnetic run in fifty ended in another state."}}, "run_times": {"relaxation_and_ground_state": ["The learned potential PET-MAD, first guess at the structure, which DFT may not use (6 atoms): 11 s on 4 vCPUs (Intel Xeon).", "r²SCAN+rVV10 single point, 2 runs (6 atoms, spin-polarised): 16 s (40 k-points) and 16 s (36 k-points) on 4 vCPUs (AMD EPYC).", "r²SCAN+rVV10 relaxation, 2 runs (6 atoms): 6 s (168 k-points, 2 steps) and 15 s (40 k-points, 9 steps) on 16 vCPUs.", "r²SCAN+rVV10 relaxation, 2 runs (6 atoms): 8 s (32 k-points, 2 steps) and 15 s (24 k-points, 8 steps) on 4 vCPUs.", "r²SCAN+rVV10 single point with band energies (6 atoms, 50 k-points, bands at 133 k-points): 4 s on 16 vCPUs (AMD EPYC).", "r²SCAN+rVV10 single point with band energies (6 atoms, 50 k-points, bands at 22 k-points): 8 s on 4 vCPUs (AMD EPYC).", "Together these used 12 vCPU-minutes."]}}